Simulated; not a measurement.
{"formula": "Sr8Sn2Ge", "space_group": "C2/m", "property": "Mössbauer parameters", "of": {"nucleus": "119Sn"}, "method": {"name": "r²SCAN", "program": "dft", "known_error": "These runs use the DFT code's usual PAW data, as the ground state did."}, "notes": ["The parameters are for atoms at rest. Velocities are for the γ ray of 23.87 keV. The splitting has the sign of eQVzz, for the excited level's tabulated quadrupole moment Q of −132 mb (Stone, IAEA, INDC(NDS)-0833, 2021).", "The hyperfine field rests on the calculated magnetic order, leaves out its orbital and dipolar parts, and isn't given as a value. At Sb in Pd₂MnSb it was 15% too large (Phys. Rev. C 13, OSTI 7362589).", "The isomer shift is against CaSnO₃ or SnO₂, from the density at the nucleus by a straight line that is fitted to the measured shifts of 27 sites. How well it ranks similar crystals hasn't been tested.", "Spin–orbit coupling is left out, which can move the gradients at and beside Sn. In our tests it moved some heavy elements' by next to nothing, and Bi's in Bi₂Se₃ by over half.", "The gradients are those of the magnetic state, whose order, uneven filling of the orbitals or slight distortion can give a site a gradient or an asymmetry that the structure's symmetry forbids."], "caution": "The crystal's structure or ground state is in some doubt; see the notes after the results.", "values": {"sites": {"Sn": {"isomer_shift_mm_per_s": 1.88, "quadrupole_splitting_mm_per_s": -0.74, "Vzz_1e21_V_per_m2": 8.45, "asymmetry": 0.59, "Vzz_axis": "at 72° to its shortest bond (to Sr)", "contact_hyperfine_field_T": null}}}, "structure": {"cell": {"a": 21.747, "b": 5.48, "c": 7.578, "beta": 105.49}, "sites": [["Sr", "4i", 0.0907, 0, 0.4341], ["Sr", "4i", 0.1567, 0, 0.9789], ["Sr", "4i", 0.2777, 0, 0.6802], ["Sr", "4i", 0.4685, 0, 0.1962], ["Sn", "4i", 0.3202, 0, 0.2743], ["Ge", "2a", 0, 0, 0]], "relaxed_in": "r²SCAN", "starting_structure": "a calculated one from the Alexandria database"}, "ground_state": {"method": "r²SCAN", "program": "dft", "energy_above_hull_meV_per_atom": 95, "magnetic_order": "ferromagnetic", "kind_of_order_is_decided_in_this_method": false}, "notes_on_the_results": {"notes": ["At Sn the calculation gives a contact hyperfine field of +15.1 T, counted as positive along the crystal's net spin moment.", "By Löwdin's projections in the DFT code, Sn's valence shell holds 1.34 s and 3.32 p electrons, of which the p orbital along the axis of Vzz holds 1.06 electrons, and the two across it 1.13 each on average. These counts move charge from anions to cations, so they compare only between sites with like neighbours, and to about 0.03 electron. In our tests an imbalance of under 0.2 electron followed the gradient poorly. In a few test crystals an s electron was worth about +3.6 mm/s of shift, and a p electron −0.4.", "The remaining notes are on the crystal's structure and ground state.", "DFT often gives a metal weak moments that the real one lacks, so this one's may not be real."]}, "run_times": {"this_property": ["r²SCAN single point with electric field gradients (11 atoms, 480 k-points, spin-polarised): 89 s on 16 vCPUs (Intel Xeon).", "r²SCAN single point with electric field gradients on a coarser k-mesh as a check (11 atoms, 225 k-points, spin-polarised): 49 s on 16 vCPUs (Intel Xeon).", "r²SCAN single point (11 atoms, 225 k-points, spin-polarised): 11 min on 16 vCPUs (Intel Xeon).", "Together these used 3.6 vCPU-hours."]}}